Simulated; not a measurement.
{"formula": "AcZn2VN4", "space_group": "I-42m", "property": "Bader charges", "method": {"name": "r²SCAN, with Bader's analysis of the density", "program": "our DFT code", "known_error": "In our tests on over 100 crystals, our DFT code's and VASP's mean charges of an element differed by 0.01 e in the median, and by about 0.3 e at most, in perchlorates, where our DFT code's match a calculation with all the electrons."}, "notes": ["A Bader charge is not an oxidation state: in a salt it's usually smaller, and in an alloy it also counts how the atoms share the space.", "Our own script averages the atoms' charges, and gives any maximum of the density on a bond between two like atoms of a non-metal or metalloid to those atoms.", "The values leave out spin–orbit coupling.", "The remaining notes are on the crystal's structure and ground state.", "The gap in r²SCAN is typically 20 to 30% too narrow, by our tests."], "structure": {"cell": {"a": 5.37, "c": 7.349}, "sites": [["Zn", "4d", 0, 0.5, 0.25], ["Ac", "2a", 0, 0, 0], ["V", "2b", 0, 0, 0.5], ["N", "8i", 0.1922, 0.1922, 0.3526]], "relaxed_in": "r²SCAN", "starting_structure": "a calculated one from the Alexandria database"}, "values": {"mean_charges_e": {"Zn": 1.06, "Ac": 2.09, "V": 1.97, "N": -1.55}, "mean_basin_volumes_Å3": {"Zn": 11.1, "Ac": 20.6, "V": 7.8, "N": 13.8}}, "ground_state": {"method": "r²SCAN", "program": "our DFT code", "energy_above_hull_meV_per_atom": 0, "magnetic_order": "none"}, "run_times": {"this_property": ["Our DFT code, r²SCAN single point with Bader charges (8 atoms, 7×7×7 k-mesh): 18 s on 4 vCPUs (Intel Xeon)."]}}